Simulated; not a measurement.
{"formula": "CsZnBe3F9", "space_group": "P-6c2", "property": "electric field gradients and quadrupole couplings", "method": {"name": "r²SCAN", "program": "dft", "known_error": "In our tests on 74 crystals, 83 quadrupole couplings of various elements lay typically 10% from the measured ones, and within 25% four times in five, though small ones can be far off."}, "notes": ["The gradients are for atoms at rest. Vzz is the tensor's principal value of largest size. A coupling is the size of eQVzz/h, for the isotope's tabulated quadrupole moment Q (Stone, IAEA, INDC(NDS)-0833, 2021). A site's number counts its element's sites in the structure's order.", "The remaining notes are on the crystal's structure and ground state.", "The gap of a halide in r²SCAN is typically 25 to 35% too narrow, by our tests."], "values": {"sites": {"Cs": {"Vzz_1e21_V_per_m2": 9.42, "asymmetry": 0.0, "isotope": "133Cs", "quadrupole_coupling_size_MHz": 0.781, "highest_NQR_line_MHz": 0.167}, "Zn": {"Vzz_1e21_V_per_m2": -0.94, "asymmetry": 0.0, "Vzz_axis": "along c", "isotope": "67Zn", "quadrupole_coupling_size_MHz": 2.76, "highest_NQR_line_MHz": 0.828}, "Be": {"Vzz_1e21_V_per_m2": 0.24, "asymmetry": 0.6, "isotope": "9Be", "quadrupole_coupling_size_MHz": 0.301, "highest_NQR_line_MHz": 0.159}, "F1": {"Vzz_1e21_V_per_m2": 8.78, "asymmetry": 0.38}, "F2": {"Vzz_1e21_V_per_m2": 9.1, "asymmetry": 0.3}}}, "structure": {"cell": {"a": 6.805, "c": 9.757}, "sites": [["Cs", "2a", 0, 0, 0], ["Zn", "2c", "1/3", "2/3", 0], ["Be", "6k", 0.467, 0.0566, 0.25], ["F", "6k", 0.4267, 0.2683, 0.25], ["F", "12l", 0.0808, 0.4372, 0.1206]], "relaxed_in": "r²SCAN", "starting_structure": "a guess, made by putting other elements into another crystal's structure, and relaxing or resizing it with learned potentials"}, "ground_state": {"method": "r²SCAN", "program": "dft", "energy_above_hull_meV_per_atom": 0, "magnetic_order": "none"}, "run_times": {"this_property": ["r²SCAN single point with electric field gradients (28 atoms, 144 k-points): 35 s on 4 vCPUs (Intel Xeon)."]}}